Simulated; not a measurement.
{"formula": "HgMoO4", "space_group": "C2/c", "property": "shifts of the vibrations at Γ with pressure", "method": {"name": "harmonic modes at Γ, from force constants by perturbation theory in r²SCAN, in cells with 2% less and more volume, with the shape and atoms relaxed", "program": "The DFT code, with our own scripts for the modes and their slopes", "known_error": "In our tests on 14 insulators without moments, half of 62 measured slopes, all under 10 cm⁻¹ per GPa, were met within 0.4, and nine in ten within 1.1."}, "notes": ["A Grüneisen parameter is −d ln ν/d ln V, and a slope is that times the frequency over the bulk modulus, both at zero pressure and 0 K.", "In our tests, two codes' Grüneisen parameters differed by up to 0.15 for lines above 170 cm⁻¹, and mostly by up to 0.4 for those from 90 to 150, and none under 90 was compared. For a line near 90 cm⁻¹ that pressure softens fast, they were −5.9 and −4.4.", "Polar modes are taken at their transverse frequencies.", "The cell's angles change too, so the axes' changes needn't add up to the volume's.", "The values leave out spin–orbit coupling.", "The remaining notes are on the crystal's structure and ground state.", "The gap in r²SCAN is typically 20 to 30% too narrow, by our tests."], "structure": {"cell": {"a": 11.279, "b": 6.135, "c": 5.139, "beta": 111.58}, "sites": [["Hg", "4c", 0.25, 0.25, 0], ["Mo", "4e", 0, 0.1911, 0.25], ["O", "8f", 0.0984, 0.0898, 0.0345], ["O", "8f", 0.113, 0.3633, 0.4706]], "relaxed_in": "r²SCAN", "starting_structure": "a measured one from the Crystallography Open Database"}, "values": {"highest_mode_slope_cm-1_per_GPa": -1.9, "highest_mode_gruneisen_parameter": -0.12, "least_gruneisen_parameter_of_modes_from_50_cm-1": -0.2, "modes": [{"frequency_cm-1": 64, "symmetry": "Au", "allowed_in": "infrared", "gruneisen_parameter": 1.7, "slope_cm-1_per_GPa": 2.0, "kinetic_energy_and_motion": "Hg 93%"}, {"frequency_cm-1": 64, "symmetry": "Bu", "allowed_in": "infrared", "gruneisen_parameter": 2.1, "slope_cm-1_per_GPa": 2.4, "kinetic_energy_and_motion": "Hg 95%"}, {"frequency_cm-1": 80, "symmetry": "Au", "allowed_in": "infrared", "gruneisen_parameter": 0.5, "slope_cm-1_per_GPa": 0.7, "kinetic_energy_and_motion": "Hg 72%, Mo 16%"}, {"frequency_cm-1": 95, "symmetry": "Bu", "allowed_in": "infrared", "gruneisen_parameter": 0.9, "slope_cm-1_per_GPa": 1.5, "kinetic_energy_and_motion": "Hg 44%, Mo 36%, O 20%"}, {"frequency_cm-1": 99, "symmetry": "Bg", "allowed_in": "Raman", "gruneisen_parameter": 1.6, "slope_cm-1_per_GPa": 2.7, "kinetic_energy_and_motion": "Mo 57%, O 43%; shifts MoO₄ groups"}, {"frequency_cm-1": 133, "symmetry": "Bg", "allowed_in": "Raman", "gruneisen_parameter": 1.2, "slope_cm-1_per_GPa": 2.8, "kinetic_energy_and_motion": "O 68%, Mo 32%"}, {"frequency_cm-1": 134, "symmetry": "Ag", "allowed_in": "Raman", "gruneisen_parameter": 1.1, "slope_cm-1_per_GPa": 2.5, "kinetic_energy_and_motion": "O 82%, Mo 18%; turns MoO₄ groups"}, {"frequency_cm-1": 139, "symmetry": "Bu", "allowed_in": "infrared", "gruneisen_parameter": 0.9, "slope_cm-1_per_GPa": 2.4, "kinetic_energy_and_motion": "O 77%, Hg 16%; turns MoO₄ groups"}, {"frequency_cm-1": 141, "symmetry": "Au", "allowed_in": "infrared", "gruneisen_parameter": 0.7, "slope_cm-1_per_GPa": 1.8, "kinetic_energy_and_motion": "Hg 67%, O 18%, Mo 15%"}, {"frequency_cm-1": 163, "symmetry": "Bu", "allowed_in": "infrared", "gruneisen_parameter": 0.5, "slope_cm-1_per_GPa": 1.3, "kinetic_energy_and_motion": "O 84%; turns MoO₄ groups"}, {"frequency_cm-1": 200, "symmetry": "Au", "allowed_in": "infrared", "gruneisen_parameter": 1.27, "slope_cm-1_per_GPa": 4.5, "kinetic_energy_and_motion": "O 95%; turns MoO₄ groups"}, {"frequency_cm-1": 202, "symmetry": "Ag", "allowed_in": "Raman", "gruneisen_parameter": 1.59, "slope_cm-1_per_GPa": 5.7, "kinetic_energy_and_motion": "Mo 56%, O 44%; shifts MoO₄ groups"}, {"frequency_cm-1": 211, "symmetry": "Bg", "allowed_in": "Raman", "gruneisen_parameter": 1.66, "slope_cm-1_per_GPa": 6.2, "kinetic_energy_and_motion": "O 93%; turns MoO₄ groups"}, {"frequency_cm-1": 236, "symmetry": "Bg", "allowed_in": "Raman", "gruneisen_parameter": 0.18, "slope_cm-1_per_GPa": 0.8, "kinetic_energy_and_motion": "O 74%, Mo 26%"}, {"frequency_cm-1": 262, "symmetry": "Bu", "allowed_in": "infrared", "gruneisen_parameter": 0.07, "slope_cm-1_per_GPa": 0.3, "kinetic_energy_and_motion": "O 63%, Mo 31%; bends MoO₄ groups"}, {"frequency_cm-1": 267, "symmetry": "Ag", "allowed_in": "Raman", "gruneisen_parameter": -0.02, "slope_cm-1_per_GPa": -0.1, "kinetic_energy_and_motion": "O 100%; bends MoO₄ groups"}, {"frequency_cm-1": 289, "symmetry": "Bu", "allowed_in": "infrared", "gruneisen_parameter": -0.18, "slope_cm-1_per_GPa": -0.9, "kinetic_energy_and_motion": "O 59%, Mo 36%; bends MoO₄ groups"}, {"frequency_cm-1": 312, "symmetry": "Bg", "allowed_in": "Raman", "gruneisen_parameter": 0.15, "slope_cm-1_per_GPa": 0.8, "kinetic_energy_and_motion": "Mo 51%, O 49%; bends MoO₄ groups"}, {"frequency_cm-1": 338, "symmetry": "Au", "allowed_in": "infrared", "gruneisen_parameter": -0.13, "slope_cm-1_per_GPa": -0.8, "kinetic_energy_and_motion": "O 85%; bends MoO₄ groups"}, {"frequency_cm-1": 363, "symmetry": "Au", "allowed_in": "infrared", "gruneisen_parameter": 0.31, "slope_cm-1_per_GPa": 2.0, "kinetic_energy_and_motion": "O 97%; bends MoO₄ groups"}, {"frequency_cm-1": 368, "symmetry": "Ag", "allowed_in": "Raman", "gruneisen_parameter": 0.09, "slope_cm-1_per_GPa": 0.6, "kinetic_energy_and_motion": "O 92%; bends MoO₄ groups"}, {"frequency_cm-1": 480, "symmetry": "Bu", "allowed_in": "infrared", "gruneisen_parameter": 0.25, "slope_cm-1_per_GPa": 2.2, "kinetic_energy_and_motion": "O 88%"}, {"frequency_cm-1": 484, "symmetry": "Bg", "allowed_in": "Raman", "gruneisen_parameter": 0.51, "slope_cm-1_per_GPa": 4.4, "kinetic_energy_and_motion": "O 96%"}, {"frequency_cm-1": 512, "symmetry": "Au", "allowed_in": "infrared", "gruneisen_parameter": 0.35, "slope_cm-1_per_GPa": 3.2, "kinetic_energy_and_motion": "O 88%; bends MoO₄ groups"}, {"frequency_cm-1": 516, "symmetry": "Ag", "allowed_in": "Raman", "gruneisen_parameter": 0.37, "slope_cm-1_per_GPa": 3.4, "kinetic_energy_and_motion": "O 97%; bends MoO₄ groups"}, {"frequency_cm-1": 598, "symmetry": "Bu", "allowed_in": "infrared", "gruneisen_parameter": 0.51, "slope_cm-1_per_GPa": 5.5, "kinetic_energy_and_motion": "O 89%; stretches Mo–O antisymmetrically"}, {"frequency_cm-1": 668, "symmetry": "Au", "allowed_in": "infrared", "gruneisen_parameter": 0.39, "slope_cm-1_per_GPa": 4.7, "kinetic_energy_and_motion": "O 92%; stretches Mo–O"}, {"frequency_cm-1": 685, "symmetry": "Ag", "allowed_in": "Raman", "gruneisen_parameter": 0.3, "slope_cm-1_per_GPa": 3.7, "kinetic_energy_and_motion": "O 95%; stretches Mo–O"}, {"frequency_cm-1": 698, "symmetry": "Bg", "allowed_in": "Raman", "gruneisen_parameter": 0.4, "slope_cm-1_per_GPa": 5.0, "kinetic_energy_and_motion": "O 96%; stretches Mo–O antisymmetrically"}, {"frequency_cm-1": 867, "symmetry": "Bg", "allowed_in": "Raman", "gruneisen_parameter": -0.2, "slope_cm-1_per_GPa": -3.1, "kinetic_energy_and_motion": "O 82%, Mo 18%; stretches Mo–O antisymmetrically"}, {"frequency_cm-1": 874, "symmetry": "Bu", "allowed_in": "infrared", "gruneisen_parameter": -0.08, "slope_cm-1_per_GPa": -1.3, "kinetic_energy_and_motion": "O 81%, Mo 19%; stretches Mo–O antisymmetrically"}, {"frequency_cm-1": 909, "symmetry": "Au", "allowed_in": "infrared", "gruneisen_parameter": -0.11, "slope_cm-1_per_GPa": -1.8, "kinetic_energy_and_motion": "O 93%; stretches Mo–O"}, {"frequency_cm-1": 932, "symmetry": "Ag", "allowed_in": "Raman", "gruneisen_parameter": -0.12, "slope_cm-1_per_GPa": -1.9, "kinetic_energy_and_motion": "O 91%; stretches Mo–O"}], "bulk_modulus_GPa": 56, "percent_change_of_axes_for_1_percent_of_volume": {"a": -0.09, "b": 0.69, "c": 0.24}}, "ground_state": {"method": "r²SCAN", "program": "dft", "energy_above_hull_meV_per_atom": 0, "magnetic_order": "none"}, "notes_on_the_results": {"notes": ["A separate calculation of its harmonic spectrum, by frozen waves, found no imaginary mode at its own wavevectors."]}, "run_times": {"this_property": ["r²SCAN relaxation in a fixed cell, 7 runs (12 atoms, 240 k-points): from 6 s (2 steps) to 26 s (6 steps) on 16 vCPUs (AMD EPYC), summing to 1.8 min.", "r²SCAN DFPT Γ-point phonons with their ground state, 3 runs (12 atoms, 100 k-points): 15 to 32 s each on 16 vCPUs, summing to 79 s.", "Together these used 50 vCPU-minutes."]}}